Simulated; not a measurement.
{"material": "Ta(110) on LiYF₄(101) (scheelite structure)", "family": "metal films on oxides and halides", "design": {"metal": "Ta(110)", "substrate": "LiYF4(101)"}, "interface": "Ta(110) on LiYF₄(101) (scheelite structure)", "metal_structure": "bcc", "model": "A clean film on a clean face, at 0 K. It is strained to a common cell with at least six of its atoms to a layer, and never to a smaller one or a multiple of that, even where the two lattices match, so it usually meets the face at many different sites. The work of adhesion is the work to part them, or twice the metal's surface energy if that is less. The contact angle follows from it by the Young–Dupré equation.", "method": "r²SCAN+rVV10 with PAW at 450 eV, in the DFT code. The learned potential PET-MAD searched for the face's reconstruction and the film's placing, and DFT relaxed the lowest that it found, with the ceramic's lower half held and the film's outer layers rigid. There is no dipole correction. Each material's crystal and surface energy, and an insulator's band edges, were calculated once beforehand, and aren't among this design's timed runs.", "check_against_measurements": {"summary": "The work of adhesion was compared with published wetting, mostly read at second hand (Harding 1970, Ogino 1973, Li 1992, Gladkikh 2015, and others). Nearly all is of liquid drops, whose works were divided by 0.78, the median ratio of the liquids' measured tensions to the calculated surface energies. On 46 pairs, changes were 0.73 J/m² off, against 0.84 for predicting none, but changes of substrate alone were no better than predicting none, and Fe, Co and Ni on silica came out about 1 J/m² too low. So the least change is supported only for a change of metal. A single contact angle, fitted to all pairs, does better, at 0.60. Pairs that reacted in the laboratory were left out, though some are allowed here, such as Ti on MgO. The angle was not scored, and the height and the barrier are unchecked. Three pairs that were found later, on Y₂O₃ and BaTiO₃, were missed by 0.4 to 0.6 J/m², and leave those figures nearly as they are. Only 16 of the listed crystals were compared, so the rest are unchecked, as are films of Sb, Bi and compounds.", "properties": {"work of adhesion": {"bar": "missed, with an error in a change of 0.73 J/m² where at most 0.45 was allowed, and 73% of signs right where 80% were needed", "least_change_taken_as_resolved": "0.8 J/m²"}}, "failed": {"a work of adhesion's change between two substrates": "an error in a change of 0.68 J/m², against a bar of 0.45 and 0.60 for predicting no change"}}, "work_of_adhesion_J_per_m2": 0.67, "work_to_part_J_per_m2": 0.67, "work_to_part_before_sides_relax_J_per_m2": 1.33, "work_to_part_by_PET_MAD_J_per_m2": 0.59, "contact_angle_degrees": 140, "metal_surface_energy_J_per_m2": 2.86, "ceramic_surface_energy_mean_of_both_faces_J_per_m2": 0.81, "first_layer_above_highest_ceramic_atom_angstrom": 2.18, "first_layer_to_nearest_ceramic_atom": {"Ta–F": {"least_angstrom": 2.1, "mean_angstrom": 2.96}, "Ta–Li": {"least_angstrom": 2.9, "mean_angstrom": 3.37}, "Ta–Y": {"least_angstrom": 3.66, "mean_angstrom": 4.08}}, "in_the_top_angstrom_of_a_cell_of_the_bare_face": "2 F and 1 Li", "area_angstrom2": 91.4, "film_principal_strains": [0.0155, -0.0237], "angle_as_laid_between_film_shortest_in_plane_bond_and_face_shortest_repeat_degrees": 10.1, "k_mesh": [4, 2, 1], "electron_barrier_with_HSE06_edges_eV": 3.46, "ceramic_HSE06_gap_on_its_mesh_eV": 10.41, "barrier_range_over_the_middle_atoms_eV": 0.56, "barrier_definition": "The bulk's HSE06 conduction edge, lined up on the electrostatic potential at the slab's middle atoms, less the slab's r²SCAN+rVV10 Fermi level. The range is the span of those atoms' line-ups. That span is between single sites of a thin, relaxed slab, and isn't the mean's error. In 173 test designs the innermost atoms alone moved the mean by at most about 0.25 eV.", "bulk_HSE06_and_r2SCAN_edges_seconds_on_16_CPUs": 134, "crystals": ["LiYF₄ is indexed in I41/a, with a = 5.135 Å, c = 10.692 Å, as DFT relaxed it. It started from the Crystallography Open Database's entry 2001129, which PET-MAD relaxed first."], "structure_relaxed_by_PET_MAD": {"cell_angstrom": [[-4.423, 4.712, 0.0], [-10.542, -9.424, 0.0], [0.0, 0.0, 28.882]], "elements": ["F", "F", "F", "Li", "Li", "Li", "F", "F", "F", "F", "F", "F", "F", "F", "F", "Y", "Y", "Y", "Y", "Y", "Y", "F", "F", "F", "F", "F", "F", "F", "F", "F", "Li", "Li", "Li", "F", "F", "F", "F", "F", "F", "Li", "Li", "Li", "F", "F", "F", "F", "F", "F", "F", "F", "F", "Y", "Y", "Y", "Y", "Y", "Y", "F", "F", "F", "F", "F", "F", "F", "F", "F", "Li", "Li", "Li", "F", "F", "F", "Ta", "Ta", "Ta", "Ta", "Ta", "Ta", "Ta", "Ta", "Ta", "Ta", "Ta", "Ta", "Ta", "Ta", "Ta", "Ta", "Ta", "Ta", "Ta", "Ta", "Ta", "Ta", "Ta", "Ta", "Ta", "Ta", "Ta", "Ta", "Ta", "Ta", "Ta", "Ta", "Ta", "Ta", "Ta", "Ta", "Ta", "Ta", "Ta", "Ta", "Ta", "Ta", "Ta", "Ta", "Ta", "Ta", "Ta", "Ta"], "positions_angstrom": [[-7.404, -1.295, 5.5], [-9.444, -6.007, 5.5], [-5.364, 3.417, 5.5], [-7.94, -5.251, 6.134], [-14.402, -5.251, 6.134], [-5.9, -0.539, 6.134], [-11.402, -4.391, 6.428], [-2.9, 0.321, 6.428], [-4.94, -4.391, 6.428], [-11.084, -1.735, 6.702], [-13.123, -6.447, 6.702], [-4.621, -1.735, 6.702], [-9.607, -8.333, 6.956], [-5.528, 1.091, 6.956], [-7.568, -3.621, 6.956], [-8.837, -1.708, 7.017], [-10.877, -6.42, 7.017], [-2.375, -1.708, 7.017], [-12.082, -3.192, 8.127], [-3.58, 1.52, 8.127], [-5.619, -3.192, 8.127], [-8.958, -6.012, 8.118], [-4.878, 3.411, 8.118], [-6.918, -1.301, 8.118], [-9.811, -3.22, 8.408], [-11.851, -7.932, 8.408], [-7.771, 1.492, 8.408], [-9.506, -0.545, 8.845], [-11.546, -5.257, 8.845], [-3.044, -0.545, 8.845], [-8.845, -4.564, 9.305], [-0.343, 0.148, 9.305], [-6.805, 0.148, 9.305], [-13.686, -3.702, 9.685], [-5.184, 1.01, 9.685], [-7.224, -3.702, 9.685], [-11.692, -2.087, 10.084], [-3.161, 2.652, 10.078], [-5.169, -2.137, 10.122], [-10.014, -1.31, 10.466], [-12.06, -5.979, 10.478], [-3.531, -1.292, 10.472], [-7.297, -0.606, 10.951], [-9.32, -5.268, 11.192], [-0.776, -0.566, 11.142], [-9.066, -2.579, 11.498], [-11.125, -7.281, 11.454], [-6.961, 2.136, 11.447], [-11.855, -4.457, 11.605], [-3.267, 0.27, 11.539], [-5.426, -4.56, 11.665], [-8.853, -7.388, 11.589], [-4.693, 2.037, 11.602], [-6.751, -2.718, 11.618], [-10.085, -3.974, 12.921], [-1.532, 0.652, 12.905], [-7.863, 0.548, 12.773], [-11.419, -2.121, 12.744], [-2.834, 2.505, 12.842], [-4.795, -2.405, 12.842], [-9.87, -8.805, 12.981], [-5.628, 0.535, 12.913], [-7.802, -4.107, 13.074], [-7.105, -1.469, 13.397], [-9.976, -6.033, 13.875], [-5.393, 3.123, 13.772], [-6.678, -5.355, 13.721], [-13.449, -5.402, 13.871], [-5.006, -0.937, 13.876], [-12.066, -4.115, 14.123], [-3.288, 0.034, 14.092], [-9.309, -0.49, 14.111], [-11.759, -0.923, 16.6], [-14.488, -1.337, 16.031], [-8.224, 2.25, 16.476], [-11.099, 1.899, 16.402], [-13.923, 1.424, 16.539], [-12.293, -3.693, 16.141], [-4.661, 5.388, 16.471], [-7.574, 4.974, 16.142], [-10.489, 4.706, 16.489], [-8.949, -0.488, 16.152], [-6.855, 7.655, 16.516], [-5.33, 2.746, 15.985], [-10.616, -2.092, 18.711], [-13.47, -2.482, 18.62], [-7.107, 1.098, 18.668], [-9.974, 0.7, 18.643], [-12.829, 0.285, 18.721], [-15.682, -0.137, 18.613], [-3.569, 4.206, 18.659], [-6.431, 3.822, 18.595], [-9.309, 3.46, 18.662], [-12.169, 3.051, 18.639], [-5.79, 6.544, 18.68], [-8.662, 6.2, 18.59], [-11.719, -0.892, 21.052], [-14.582, -1.285, 21.052], [-8.205, 2.249, 21.052], [-11.068, 1.856, 21.052], [-13.93, 1.464, 21.052], [-12.37, -3.641, 21.052], [-4.691, 5.39, 21.052], [-7.554, 4.998, 21.052], [-10.416, 4.605, 21.052], [-8.856, -0.5, 21.052], [-6.902, 7.746, 21.052], [-5.343, 2.642, 21.052], [-10.614, -2.07, 23.382], [-13.476, -2.463, 23.382], [-7.1, 1.071, 23.382], [-9.962, 0.678, 23.382], [-12.825, 0.286, 23.382], [-15.687, -0.107, 23.382], [-3.586, 4.212, 23.382], [-6.448, 3.82, 23.382], [-9.311, 3.427, 23.382], [-12.174, 3.034, 23.382], [-5.797, 6.568, 23.382], [-8.66, 6.176, 23.382]]}, "structure_relaxed_by_DFT": {"cell_angstrom": [[-4.423, 4.712, 0.0], [-10.542, -9.424, 0.0], [0.0, 0.0, 28.882]], "elements": ["F", "F", "F", "Li", "Li", "Li", "F", "F", "F", "F", "F", "F", "F", "F", "F", "Y", "Y", "Y", "Y", "Y", "Y", "F", "F", "F", "F", "F", "F", "F", "F", "F", "Li", "Li", "Li", "F", "F", "F", "F", "F", "F", "Li", "Li", "Li", "F", "F", "F", "F", "F", "F", "F", "F", "F", "Y", "Y", "Y", "Y", "Y", "Y", "F", "F", "F", "F", "F", "F", "F", "F", "F", "Li", "Li", "Li", "F", "F", "F", "Ta", "Ta", "Ta", "Ta", "Ta", "Ta", "Ta", "Ta", "Ta", "Ta", "Ta", "Ta", "Ta", "Ta", "Ta", "Ta", "Ta", "Ta", "Ta", "Ta", "Ta", "Ta", "Ta", "Ta", "Ta", "Ta", "Ta", "Ta", "Ta", "Ta", "Ta", "Ta", "Ta", "Ta", "Ta", "Ta", "Ta", "Ta", "Ta", "Ta", "Ta", "Ta", "Ta", "Ta", "Ta", "Ta", "Ta", "Ta"], "positions_angstrom": [[-7.404, -1.295, 5.5], [-9.444, -6.007, 5.5], [-5.364, 3.417, 5.5], [-7.94, -5.251, 6.134], [-14.402, -5.251, 6.134], [-5.9, -0.539, 6.134], [-11.402, -4.391, 6.428], [-2.9, 0.321, 6.428], [-4.94, -4.391, 6.428], [-11.084, -1.735, 6.702], [-13.123, -6.447, 6.702], [-4.621, -1.735, 6.702], [-9.607, -8.333, 6.956], [-5.528, 1.091, 6.956], [-7.568, -3.621, 6.956], [-8.837, -1.708, 7.017], [-10.877, -6.42, 7.017], [-2.375, -1.708, 7.017], [-12.082, -3.192, 8.127], [-3.58, 1.52, 8.127], [-5.619, -3.192, 8.127], [-8.958, -6.012, 8.118], [-4.878, 3.411, 8.118], [-6.918, -1.301, 8.118], [-9.811, -3.22, 8.408], [-11.851, -7.932, 8.408], [-7.771, 1.492, 8.408], [-9.506, -0.545, 8.845], [-11.546, -5.257, 8.845], [-3.044, -0.545, 8.845], [-8.845, -4.564, 9.305], [-0.343, 0.148, 9.305], [-6.805, 0.148, 9.305], [-13.686, -3.702, 9.685], [-5.184, 1.01, 9.685], [-7.224, -3.702, 9.685], [-11.698, -2.09, 10.068], [-3.159, 2.646, 10.059], [-5.169, -2.135, 10.086], [-10.024, -1.311, 10.476], [-12.058, -5.975, 10.502], [-3.536, -1.282, 10.488], [-7.31, -0.609, 10.91], [-9.34, -5.279, 11.14], [-0.781, -0.572, 11.09], [-9.075, -2.58, 11.47], [-11.124, -7.297, 11.437], [-6.962, 2.14, 11.419], [-11.851, -4.442, 11.592], [-3.267, 0.281, 11.509], [-5.417, -4.546, 11.62], [-8.856, -7.381, 11.613], [-4.689, 2.047, 11.622], [-6.751, -2.707, 11.61], [-10.069, -3.975, 12.92], [-1.533, 0.626, 12.889], [-7.875, 0.556, 12.742], [-11.422, -2.138, 12.741], [-2.821, 2.493, 12.818], [-4.801, -2.381, 12.795], [-9.861, -8.834, 12.949], [-5.636, 0.51, 12.854], [-7.79, -4.145, 12.983], [-7.155, -1.462, 13.339], [-9.914, -6.049, 13.798], [-5.367, 3.141, 13.679], [-6.69, -5.365, 13.71], [-13.442, -5.421, 13.853], [-4.998, -0.914, 13.848], [-12.02, -4.228, 14.137], [-3.29, -0.019, 14.066], [-9.338, -0.416, 14.102], [-11.749, -0.929, 16.577], [-14.434, -1.36, 16.001], [-8.262, 2.253, 16.47], [-11.101, 1.925, 16.421], [-13.908, 1.44, 16.502], [-12.298, -3.677, 16.153], [-4.642, 5.381, 16.441], [-7.596, 4.977, 16.143], [-10.503, 4.715, 16.494], [-8.936, -0.49, 16.159], [-6.879, 7.63, 16.51], [-5.303, 2.728, 15.988], [-10.612, -2.091, 18.705], [-13.467, -2.488, 18.603], [-7.125, 1.106, 18.685], [-9.982, 0.701, 18.626], [-12.837, 0.28, 18.715], [-15.679, -0.141, 18.579], [-3.572, 4.208, 18.666], [-6.431, 3.824, 18.578], [-9.311, 3.464, 18.68], [-12.182, 3.056, 18.635], [-5.788, 6.538, 18.679], [-8.668, 6.206, 18.578], [-11.721, -0.889, 20.986], [-14.584, -1.282, 20.986], [-8.207, 2.252, 20.986], [-11.07, 1.859, 20.986], [-13.933, 1.467, 20.986], [-12.373, -3.638, 20.986], [-4.693, 5.393, 20.986], [-7.556, 5.001, 20.986], [-10.419, 4.608, 20.986], [-8.859, -0.496, 20.986], [-6.905, 7.749, 20.986], [-5.345, 2.645, 20.986], [-10.616, -2.067, 23.316], [-13.478, -2.46, 23.316], [-7.102, 1.074, 23.316], [-9.964, 0.681, 23.316], [-12.827, 0.289, 23.316], [-15.69, -0.104, 23.316], [-3.588, 4.215, 23.316], [-6.45, 3.823, 23.316], [-9.313, 3.43, 23.316], [-12.176, 3.037, 23.316], [-5.799, 6.571, 23.316], [-8.662, 6.179, 23.316]]}, "run_times": ["search of a film's placings with PET-MAD (120 atoms): 147 s on 16 vCPUs (AMD EPYC).", "r²SCAN+rVV10 relaxation of a slab, 5 runs (48 to 120 atoms): 35 to 306 s each on 16 vCPUs (AMD EPYC).", "r²SCAN+rVV10 levels of a slab (120 atoms): 89 s on 16 vCPUs (Intel Xeon)."]}